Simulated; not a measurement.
{"formula": "Ti3MoIr2", "space_group": "Cmmm", "property": "Mössbauer parameters", "of": {"nucleus": "193Ir"}, "method": {"name": "r²SCAN", "program": "dft", "known_error": "These runs use's own PAW data, which differ from the ground state's."}, "notes": ["Spin–orbit coupling is left out, which can move the gradients at and beside Ir. In our tests it moved some heavy elements' by next to nothing, and Bi's in Bi₂Se₃ by over half."], "values": {"sites": {"Ir": {"isomer_shift_mm_per_s": 1.35, "quadrupole_splitting_mm_per_s": 2.83, "Vzz_1e21_V_per_m2": 18.4, "asymmetry": 0.03, "Vzz_axis": "along c"}}}, "structure": {"cell": {"a": 4.401, "b": 13.165, "c": 3.099}, "sites": [["Ti", "2a", 0, 0, 0], ["Ti", "4i", 0, 0.3368, 0], ["Mo", "2c", 0.5, 0, 0.5], ["Ir", "4j", 0, 0.1683, 0.5]], "relaxed_in": "r²SCAN", "starting_structure": "a calculated one from the Alexandria database"}, "ground_state": {"method": "r²SCAN", "program": "dft", "energy_above_hull_meV_per_atom": 0, "magnetic_order": "none"}, "notes_on_the_results": {"notes": ["The parameters are for atoms at rest. Velocities are for the γ ray of 73 keV. The splitting has the sign of eQVzz, for the ground level's tabulated quadrupole moment Q of +751 mb (Stone, IAEA, INDC(NDS)-0833, 2021).", "By Löwdin's projections in the DFT code, Ir's d orbitals hold 7.97 electrons, and dxy + dx²−y² − (dxz + dyz)/2 − dz² is +0.03, with z along the axis of Vzz. These counts move charge from anions to cations, so they compare only between sites with like neighbours, and to about 0.03 electron. A positive imbalance makes Vzz more positive, but uneven p orbitals, which aren't counted, often outweigh it.", "The isomer shift is against Ir metal, from the density at the nucleus by a straight line that is fitted to the measured shifts of 7 sites. So few sites make the known error itself unsure, and five of them are complex ions, which we calculated in salts of our own choice."]}, "run_times": {"this_property": ["r²SCAN single point with electric field gradients (6 atoms, 4,500 k-points): 2.6 min on 4 vCPUs (Intel Xeon).", "r²SCAN single point with electric field gradients on a coarser k-mesh as a check (6 atoms, 2,112 k-points): 26 s on 4 vCPUs (Intel Xeon).", "r²SCAN single point (6 atoms, 972 k-points): 19 s on 4 vCPUs (AMD EPYC).", "Together these used 13 vCPU-minutes."]}}